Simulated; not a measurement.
{"formula": "Ca8In2Sn", "space_group": "C2/m", "property": "electric field gradients and quadrupole couplings", "method": {"name": "r²SCAN", "program": "dft", "known_error": "These runs use the DFT code's usual PAW data, as the ground state did."}, "notes": ["The gradients are for atoms at rest. Vzz is the tensor's principal value of largest size. A coupling is the size of eQVzz/h, for the isotope's tabulated quadrupole moment Q (Stone, IAEA, INDC(NDS)-0833, 2021). A site's number counts its element's sites in the structure's order.", "Spin–orbit coupling is left out, which can move the gradients at and beside In and Sn. In our tests it moved some heavy elements' by next to nothing, and Bi's in Bi₂Se₃ by over half.", "The gradients are those of the magnetic state, whose order, uneven filling of the orbitals or slight distortion can give a site a gradient or an asymmetry that the structure's symmetry forbids. Where it makes a site's atoms differ, the largest is given. An NQR line leaves out the hyperfine field of that order, which would split it."], "caution": "Some of these results are doubtful; see the notes after them.", "structure": {"cell": {"a": 18.838, "b": 5.443, "c": 7.688, "beta": 111.59}, "sites": [["Ca", "4i", 0.099, 0, 0.4442], ["Ca", "4i", 0.1656, 0, 0.9477], ["Ca", "4i", 0.3007, 0, 0.7084], ["Ca", "4i", 0.4768, 0, 0.2216], ["In", "4i", 0.3218, 0, 0.312], ["Sn", "2a", 0, 0, 0]], "relaxed_in": "r²SCAN", "starting_structure": "a calculated one from the Alexandria database"}, "values": {"sites": {"Ca1": {"Vzz_1e21_V_per_m2": 2.27, "asymmetry": 0.35, "isotope": "43Ca", "quadrupole_coupling_size_MHz": 2.24, "highest_NQR_line_MHz": 0.473}, "Ca2": {"Vzz_1e21_V_per_m2": -0.48, "asymmetry": 0.77, "isotope": "43Ca", "quadrupole_coupling_size_MHz": 0.475, "highest_NQR_line_MHz": 0.095}, "Ca3": {"Vzz_1e21_V_per_m2": -1.13, "asymmetry": 0.74, "isotope": "43Ca", "quadrupole_coupling_size_MHz": 1.12, "highest_NQR_line_MHz": 0.226}, "Ca4": {"Vzz_1e21_V_per_m2": 1.38, "asymmetry": 0.99, "isotope": "43Ca", "quadrupole_coupling_size_MHz": 1.36, "highest_NQR_line_MHz": 0.261}, "In": {"Vzz_1e21_V_per_m2": -7.51, "asymmetry": 0.51, "Vzz_axis": "along b", "isotope": "115In", "quadrupole_coupling_size_MHz": 140, "highest_NQR_line_MHz": 22.9}, "Sn": {"Vzz_1e21_V_per_m2": -8.07, "asymmetry": 0.6}}}, "ground_state": {"method": "r²SCAN", "program": "dft", "energy_above_hull_meV_per_atom": 28, "magnetic_order": "ferromagnetic", "kind_of_order_is_decided_in_this_method": false}, "notes_on_the_results": {"notes": ["By Löwdin's projections in the DFT code, In's p orbital along the axis of Vzz holds 1.12 electrons, and the two across it 1.05 each on average. These counts move charge from anions to cations, so they compare only between sites with like neighbours, and to about 0.03 electron. In our tests an imbalance of under 0.2 electron followed the gradient poorly.", "At Ca1, Ca2, Ca3, Ca4 and Sn, a coarser mesh of k-points may change the gradient by up to a quarter, or by 0.04 × 10²¹ V/m² where it is small.", "Where the asymmetry is near 1, Vzz's sign and axis say little.", "The remaining notes are on the crystal's structure and ground state.", "The magnetic order is undecided, since a rougher run with opposed spins, which are slight within the atomic spheres, ended near or below parallel spins and wasn't followed up. DFT often gives a metal weak moments that the real one lacks, so this one's may not be real."]}, "run_times": {"this_property": ["r²SCAN single point with electric field gradients (11 atoms, 540 k-points, spin-polarised): 81 s on 16 vCPUs (Intel Xeon).", "r²SCAN single point with electric field gradients on a coarser k-mesh as a check (11 atoms, 243 k-points, spin-polarised): 45 s on 16 vCPUs (Intel Xeon).", "r²SCAN single point, 2 runs (11 atoms, 243 k-points, spin-polarised): 59 s to 2.0 min each on 16 vCPUs (AMD EPYC).", "Together these used 81 vCPU-minutes."]}}